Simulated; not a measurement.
{"formula": "Ca3Fe4P4", "space_group": "I-43m", "property": "refractive index and optical absorption", "method": {"name": "r²SCAN by independent particles, moved to HSE06's gap, without excitons, local fields, phonons or spin–orbit coupling", "program": "dft", "known_error": "We have no test on magnets, and in our tests on 54 other crystals with direct gaps over 1.2 eV, it missed the refractive index measured below the gap by 3% on average."}, "notes": ["HSE06 can open a false gap in a magnetic chalcogenide, pnictide or intermetallic compound of V, Cr, Fe, Co or Ni that is really a metal, or make a real gap far too wide: in one of our tests three times the measured one.", "The onsets share the error of HSE06's gap. In our tests on 44 magnetic insulators of 3d metals, HSE06 missed the measured gap, mostly an edge of absorption, by 0.7 eV on average, and was usually too wide.", "The remaining notes are on the crystal's structure and ground state.", "r²SCAN puts the magnetic metals Cr, Fe and Co too low in energy beside many of their compounds, so one that has been made can seem unstable, most of all where that element is among its competing phases.", "r²SCAN's large moments can open a gap in a chalcogenide or pnictide of Fe, Co or Ni that is really a metal, as FeSe is, though a real gap may also be over twice as wide.", "r²SCAN can choose the wrong magnetic order, or give one to a crystal that really has none."], "caution": "Some of these results are doubtful; see the notes after them.", "structure": {"cell": {"a": 7.148}, "sites": [["Ca", "6b", 0, 0.5, 0.5], ["Fe", "8c", 0.1328, 0.1328, 0.1328], ["P", "8c", 0.3132, 0.3132, 0.3132]], "relaxed_in": "r²SCAN", "starting_structure": "a calculated one from the Alexandria database"}, "values": {"refractive_index_at_long_wavelengths": 4.41, "electronic_permittivity": 19.5, "refractive_index_at_589_nm": 3.29, "abbe_number": null, "onset_of_direct_absorption_at_1_per_μm_eV": 1.15, "onset_above_band_gap_eV": 0.1, "onset_of_direct_absorption_at_10_per_μm_eV": 1.19, "direct_absorption_at_589_nm_per_μm": 55, "efficiency_of_an_ideal_solar_cell_0.5_μm_thick_by_direct_absorption_percent": 29.6}, "ground_state": {"method": "r²SCAN", "program": "dft", "energy_above_hull_meV_per_atom": 56, "magnetic_order": "antiferromagnetic"}, "notes_on_the_results": {"notes": ["Every transition is moved up by 0.66 eV, which makes the least direct gap 1.15 eV, as in HSE06. The band gap in HSE06 is 1.05 eV, and without phonons nothing is absorbed between the two.", "The transition across r²SCAN's least direct gap is weak: its Kane energy 2|p|²/m is 0.75 eV, as a mean over polarisations. That is summed over the 3 transitions within about 0.03 eV of the lowest. The first transition at that point whose mean Kane energy is 1 eV or more lies 1.64 eV higher. But absorption is strong just above that gap, so the transition across the least direct gap doesn't describe the edge.", "Up to 8 eV, the mean ε₂, smoothed by 0.1 eV, has peaks of 34 at 1.7 eV, 13 at 3.7 eV and 12 at 4.4 eV.", "Light of 589 nm lies above the direct gap, so the index there is the real part of a complex one, which we haven't tested and which can change fast with the wavelength. The index doesn't rise from 656 nm to 486, where it is 3.53 and 3.51, so it has no Abbe number.", "Sunlight (AM1.5G) offers 45.5 mA/cm² above the band gap of 1.05 eV, of which a film 500 nm thick on a mirror, with no reflection at its front, absorbs 42.3 by direct transitions. With only the radiative loss of a perfect absorber with that gap, a film's efficiency would be 29.6%. That is as uncertain as the absorption near the edge.", "The shift exceeds the gap that it corrects, so the strength of the absorption near the edge is uncertain. Where that absorption is strong, the index is uncertain too, even at long wavelengths. In a magnet one shift for all transitions is crude, and those within an ion's own shell, which colour many such crystals, are missing."]}, "run_times": {"this_property": ["HSE06 single point with band energies (22 atoms, 3×3×3 k-mesh, bands at 3 k-points, spin-polarised): 59 s on 16 vCPUs (AMD EPYC).", "r²SCAN single point with independent-particle optics (22 atoms, 108 k-points, 258 bands, k·p interpolation between the k-points, spin-polarised): 3.3 min on 4 vCPUs (AMD EPYC).", "r²SCAN single point with independent-particle optics (22 atoms, 108 k-points, 1 k-point for the optics, 97 empty bands, spin-polarised): 59 s on 4 vCPUs (AMD EPYC).", "Together these used 33 vCPU-minutes."]}}